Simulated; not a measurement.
{"formula": "EuHCl", "space_group": "P4/nmm", "property": "relaxed structure and formation energy", "method": {"name": "r²SCAN", "program": "dft", "known_error": "On oxides and halides in our tests, it missed measured formation enthalpies by 0.07 eV per atom and volumes by 1% on average. Its competing phases and elements may have used any of our builds. Put on one zero, their energies agreed within 0.13 meV per atom in nine of ten, but about one magnetic run in fifty ended in another state."}, "notes": ["A learned potential took the relaxation's first steps, and DFT finished it. No distortion of lower symmetry was looked for, except any that an order of spins or orbitals brings, so the crystal may be unstable against one.", "The hull is built from a list of measured and predicted phases of these elements, in the same method. Most of those were relaxed by a learned potential and then loosely by DFT, which in a few left the potential's cell as it was.", "The formation energy leaves out zero-point energy, which matters with so much hydrogen.", "The formation energy is relative to distorted bcc Eu (antiferromagnetic in r²SCAN), H₂ molecules and Cl₂ molecules.", "r²SCAN can make the volume of a compound of divalent Eu 5% too small.", "r²SCAN can choose the wrong magnetic order, or give one to a crystal that really has none."], "structure": {"origin_choice": 2, "cell": {"a": 4.013, "c": 6.926}, "sites": [["Eu", "2c", 0.25, 0.25, 0.201], ["H", "2a", 0.75, 0.25, 0], ["Cl", "2c", 0.25, 0.25, 0.6491]], "relaxed_in": "r²SCAN", "before_relaxation": {"source": "a calculated one from the Materials Project", "space_group": "P4/nmm", "origin_choice": 2, "cell": {"a": 4.019, "c": 6.93}, "sites": [["Eu", "2c", 0.25, 0.25, 0.2015], ["H", "2a", 0.75, 0.25, 0], ["Cl", "2c", 0.25, 0.25, 0.6494]]}}, "values": {"formation_energy_eV_per_atom": -1.776, "energy_above_hull_meV_per_atom": 0, "cohesive_energy_eV_per_atom": 3.71, "band_gap_eV": 0.49, "gap_is_direct": false, "least_direct_gap_eV": 0.5, "density_g_per_cm3": 5.61, "volume_Å3_per_atom": 18.59, "magnetic_order": "ferromagnetic", "kind_of_order_is_decided_in_this_method": true, "net_moment_μB_per_formula_unit": 7.0, "dimensions_of_bonding": 3, "is_polar": false, "nearest_neighbours_Å": {"Eu–H": 2.44, "Eu–Cl": 3.02}, "neighbours": {"Eu": "4 H at 2.44 Å and 5 Cl (4 at 3.02 and 1 at 3.10 Å) [1 more Cl at 3.82 Å]", "H": "4 Eu at 2.44 Å", "Cl": "5 Eu (4 at 3.02 and 1 at 3.10 Å)"}, "shortest_distances_of_other_pairs_Å": {"Eu–Eu": 3.98}, "lowest_mixture_of_other_formulas": [{"formula": "Eu2H3Cl", "space_group": "P-3m1", "share_of_atoms": 0.667, "formation_energy_eV_per_atom": -1.223, "structure_is_from": "the Materials Project"}, {"formula": "EuCl2", "space_group": "P4/n", "share_of_atoms": 0.333, "formation_energy_eV_per_atom": -2.755, "structure_is_by_analogy": true}], "energy_above_that_mixture_meV_per_atom": -43}, "notes_on_the_results": {"notes": ["Through its 4 H and 5 Cl, Eu shares faces with 4 Eu, edges with 8 Eu, and corners with 4 Eu.", "Learned potentials relaxed some other structures of this formula and put them higher, and DFT didn't calculate them. The nearest is in space group R-3m, and is estimated to lie about 110 meV per atom higher.", "The relaxed crystal is itself among the listed phases, one from the Materials Project, and the Materials Project or the COD lists a sample in its space group.", "The band gap is indirect, from a point near k = (0.3, 0, 0) to Z. Both edges of the gap belong to the majority spin. The least direct gap within one spin lies at Z. r²SCAN puts europium's filled 4f states too high, so the real gap may be much wider than r²SCAN's. Here k is in the reciprocal axes of the conventional cell."]}, "run_times": {"relaxation_and_ground_state": ["r²SCAN single point, 14 runs (spin-polarised): from 7 s (6 atoms, 256 k-points, light settings) to 18 s (6 atoms, 864 k-points) on 4 vCPUs (AMD EPYC), summing to 2.4 min.", "r²SCAN single point, 5 runs (spin-polarised): from 7 s (12 atoms, 128 k-points, light settings) to 37 s (24 atoms, 216 k-points) on 16 vCPUs (AMD EPYC), summing to 77 s.", "r²SCAN relaxation (6 atoms, 150 k-points, spin-polarised, 6 steps): 13 s on 4 vCPUs (AMD EPYC).", "r²SCAN single point with band energies (6 atoms, 864 k-points, bands at 124 k-points, spin-polarised): 11 s on 16 vCPUs (AMD EPYC).", "r²SCAN single point with band energies (6 atoms, 864 k-points, bands at 23 k-points, spin-polarised): 20 s on 4 vCPUs (AMD EPYC).", "Together these used 35 vCPU-minutes."]}}